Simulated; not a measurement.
{"formula": "SbOF", "space_group": "Pnma", "property": "point defect", "of": {"defect": "interstitial H"}, "method": {"name": "HSE06 supercell at one k-point, with the atoms held where r²SCAN+rVV10 left them after a search in PBEsol, and corrected for its size", "program": "VASP 6.6.1, with our DFT code for the band gap and the permittivities, and pydefect 0.10.1 for the correction", "known_error": "Hydrogen's levels were 0.09 eV from measured ones on average in eight semiconductors, though in wide gaps it came out deep where a shallow state is also seen."}, "notes": ["Charges from +1 to −1 were calculated, in a supercell of 48 atoms whose images lie 9.8 Å apart. There, at one mean-value k-point, away from Γ, VASP relaxed twelve defect structures with PBEsol, and then, with r²SCAN+rVV10, the best at each charge that the defect held. A relaxation stops, often at its first step in the second functional, once it is predicted to gain under 4 meV more in the first or 8 meV in the second, and that gain is counted. One that runs out of steps may have up to 50 meV left. The size correction (after Kumagai and Oba) uses a static permittivity of 7 to 44 by axis.", "Only its likeliest places were calculated, so a lower one may have been missed. Only the nearest neighbours are listed, so longer bonds may be left out.", "The remaining notes are on the crystal's structure and ground state.", "The gap in r²SCAN+rVV10 is typically 20 to 30% too narrow, by our tests."], "caution": "Some of these results are doubtful; see the notes after them.", "structure": {"cell": {"a": 8.861, "b": 4.074, "c": 5.36}, "sites": [["Sb", "4c", 0.0718, 0.25, 0.2188], ["O", "4c", 0.4426, 0.25, 0.5891], ["F", "4c", 0.2666, 0.25, 0.0428]], "relaxed_in": "r²SCAN+rVV10", "starting_structure": "a measured one from the Crystallography Open Database"}, "values": {"host_band_gap_eV": 4.18, "stable_charges": [1, -1], "transition_levels": [{"charges": "+1/-1", "above_valence_band_eV": 2.7, "below_conduction_band_eV": 1.48}]}, "ground_state": {"method": "r²SCAN+rVV10", "program": "our DFT code", "energy_above_hull_meV_per_atom": 0, "magnetic_order": "none"}, "notes_on_the_results": {"notes": ["VASP then ran HSE06 on four of the defect's structures and on the perfect cell, with the atoms held. Those are the states that were stable in r²SCAN or might become so, and the hybrid hasn't tested any other charge. The valence-band top is the perfect cell's highest level, moved by r²SCAN's step from its k-point to the true top, and the gap of 4.2 eV is HSE06's by our DFT code. These values leave out spin–orbit coupling, which narrows the ground state's gap by 0.03 eV.", "As the Fermi level rises through the gap, the defect's charge goes from +1 to −1. (+1/−1) lies 2.70 eV above the valence-band top and 1.48 eV below the conduction-band bottom. It takes more than one electron at once (negative U), and there the charge 0 lies 0.87 eV higher.", "Counting from the valence-band top, the study from r²SCAN+rVV10's energies, in the same gap, has (+1/−1) at 2.45 eV.", "At a charge of +1, it has 1 O at 0.97 Å. At a charge of −1, it has 2 Sb at 1.96 to 2.10 Å and 1 F at 2.27 Å, and one F atom has moved 1.2 Å away from it.", "HSE06 often makes so wide a gap too narrow, by a few tenths of an eV or, in the widest, by over 2 eV, so levels may lie further from one edge or both than is given, and one just inside the true gap may be missed."]}, "run_times": {"this_property": ["Our DFT code, r²SCAN single point, 2 runs (12 atoms): 7 s (48 k-points) and 9 s (180 k-points) on 4 vCPUs (AMD EPYC).", "Our DFT code, r²SCAN single point with band energies, 4 runs (12 atoms): from 9 s (48 k-points, bands at 6 k-points) to 19 s (48 k-points, bands at 84 k-points) on 4 vCPUs (AMD EPYC), summing to 52 s.", "Our DFT code, HSE06 single point with band energies (12 atoms, 32 k-points, bands at 3 k-points): 36 s on 16 vCPUs (AMD EPYC).", "Our DFT code, r²SCAN DFPT Γ-point phonons, permittivity and Born charges with their ground state (12 atoms, 48 k-points, further k-points of its own for the field's response): 24 s on 16 vCPUs (AMD EPYC).", "pydefect, finite-size charge corrections, 19 runs: 2 to 4 s each on 4 vCPUs, summing to 48 s.", "Its runs, timed or not, include those on the perfect crystal, and the semilocal search for the defect's structures."]}}